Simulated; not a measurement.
{"formula": "VP", "space_group": "P6_3/mmc", "property": "optical response and colour of a metal", "method": {"name": "r²SCAN", "program": "dft", "known_error": "In our tests on 21 metals, its reflectance near 633 nm missed the measured one by 4 percentage points in the median, but by 19 to 28 in copper, TiN and AuAl₂, and in an earlier test by 38 in VN."}, "notes": ["The spectrum is that of independent particles, without local fields or spin–orbit coupling. The free electrons' damping isn't calculated, but taken as 0.1 eV. The transitions between bands are smeared by 0.1 eV, and their lifetimes, which would smooth peaks and dips, are left out.", "A reflectance is a flat surface's at normal incidence, and the colour is that of its mirror reflection in daylight. They and ε are means over polarisations. The film is free-standing and has that mean ε, and the sunlight is AM1.5G. The sphere is far smaller than the wavelength, and a value for a range is a mean over photon energy.", "These are the figures of the magnetic order that is given, and can change much with that order. The plasma energy and colour can be far off if the moments are false. Its magnetic order, with its orbitals, has less symmetry than the structure, and so adds to any difference between polarisations. Domains, or warmth, would average that part out.", "The lowest plasmon is taken as the first energy at which ε₁ rises through zero with an ε₂ under 2, or under 5 if that zero is sharp. The strongest peak of energy loss can lie far higher. Over 8 eV ε₁ often grazes zero, so the plasmon can be many eV wide, and another zero could have counted. Its energy hasn't been tested against measurement.", "The remaining notes are on the crystal's structure and ground state.", "A non-collinear magnetic order, of which none was calculated, may be lower.", "r²SCAN can give a metal moments that are too large, or that the real one lacks, and can choose the wrong order."], "caution": "The crystal's structure or ground state is in some doubt; see the notes after the results.", "values": {"unscreened_plasma_energy_of_free_electrons_eV": 2.54, "polarisation_of_plasmon_and_onset": "along c", "lowest_plasmon_eV": 21.34, "interband_onset_eV": null, "reflectance_percent": {"450 nm": 45, "550 nm": 47, "633 nm": 51, "650 nm": 52}, "permittivity_at_633_nm": {"ε1": 2.2, "ε2": 18}, "interband_ε2": {"0.5 eV": 36, "0.75 eV": 37, "1 eV": 32, "1.25 eV": 32, "1.5 eV": 29, "2 eV": 18, "3 eV": 12, "5 eV": 12}, "colour_CIELAB": {"L*": 75, "a*": 3, "b*": 3, "C*": 4}, "sunlight_absorbed_by_an_opaque_piece_percent": 47, "daylight_through_a_10_nm_film_percent": 28, "width_of_hyperbolic_range_eV": null, "absorption_of_a_small_sphere_in_water_um2_per_um3": {"400 to 700 nm": 14, "700 to 1350 nm": 4.4}, "mean_interband_ε2_from_800_to_2500_nm": 33}, "structure": {"cell": {"a": 3.267, "c": 6.053}, "sites": [["V", "2a", 0, 0, 0], ["P", "2c", "1/3", "2/3", 0.25]], "relaxed_in": "r²SCAN", "starting_structure": "a measured one from the Crystallography Open Database"}, "ground_state": {"method": "r²SCAN", "program": "dft", "energy_above_hull_meV_per_atom": 0, "magnetic_order": "antiferromagnetic"}, "notes_on_the_results": {"notes": ["The free electrons' plasma energy is 2.54 eV (2.2 across c and 3.1 along c). The plasmon is given for light polarised along c, where the crystal conducts best. That polarisation's ε₁ first rises through zero at 0.44 eV, but with an ε₂ of 53 that is too damped to count as a plasmon. The lowest zero that is sharp, or has little loss, is the plasmon at 21.34 eV.", "Up to 8 eV, the mean ε₂ of the transitions between bands has a local peak of 12 at 5.2 eV. For light polarised along c, the ε₂ of the transitions between bands is already over 1 at 0.3 eV, the lowest energy that is looked at, so no onset is given. A clear window, in which it stays under 1 just above the plasmon, is looked for only where the plasmon lies under 5 eV.", "At 633 nm, by axis, ε is 5.4 + 18i across c and −4.2 + 19i along c. Depending on the polarisation, the reflectance runs from 47 to 57%, a contrast of 10 points.", "The absorption of a small sphere of it in water has no strong, clear peak between 0.5 and 5 eV, but rises to 34 μm² per μm³ by 5 eV. The sphere's plasmon needs ε₁ near −3.5 and a small ε₂.", "From 1.53 eV to 2.31 eV, ε₁ is negative for one polarisation and positive for another, and that is the widest of several such stretches. But to count as hyperbolic it has to be larger in size than ε₂ in both, and no such range is 0.05 eV wide. Within that stretch it comes nearest at 1.79 eV, where ε is 4.7 + 20i across c and −7.8 + 25i along c.", "The order of its spins splits polarisations that the structure makes alike, so its contrast between polarisations and any hyperbolic range may owe something to that order, and aren't given as values.", "The remaining notes are on the crystal's structure and ground state.", "Only estimates put some other structures of this formula higher, so one may still be lower. They rest partly on a stored DFT result in the DFT code's r²SCAN+rVV10, shifted by a fit to the scale of the DFT code's r²SCAN, and partly on a structure that a learned potential relaxed, and DFT didn't.", "In its magnetic order, a distortion strains the crystal by up to 0.3%, which is averaged out in the structure that is given."]}, "run_times": {"this_property": ["r²SCAN single point with independent-particle optics (8 atoms, 792 k-points, 56 empty bands, spin-polarised): 5.2 min on 16 vCPUs (Intel Xeon)."]}}